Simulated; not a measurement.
{"formula": "CoUSe3", "space_group": "Pnma", "property": "electric field gradients and quadrupole couplings", "method": {"name": "r²SCAN", "program": "dft", "known_error": "In our tests on 74 crystals, none a known magnet or with a U, 83 quadrupole couplings lay typically 10% from the measured ones, but small ones can be far off, and in four salts with nearly degenerate d orbitals Fe's Mössbauer splittings were mostly 1.6 to 3 times too large."}, "notes": ["The gradients are for atoms at rest. Vzz is the tensor's principal value of largest size. A coupling is the size of eQVzz/h, for the isotope's tabulated quadrupole moment Q (Stone, IAEA, INDC(NDS)-0833, 2021). A site's number counts its element's sites in the structure's order.", "Spin–orbit coupling is left out, which can move the gradients at and beside U. In our tests it moved some heavy elements' by next to nothing, and Bi's in Bi₂Se₃ by over half.", "The gradients are those of the magnetic state, whose order, uneven filling of the orbitals or slight distortion can give a site a gradient or an asymmetry that the structure's symmetry forbids. Where it makes a site's atoms differ, the largest is given. An NQR line leaves out the hyperfine field of that order, which would split it.", "The remaining notes are on the crystal's structure and ground state.", "A partly filled 5f shell has several states in r²SCAN, and a calculation can end in one that is up to 0.1 eV per atom above the lowest, with another gap and another ranking of the magnetic orders.", "The ground state's moments on uranium are the spins alone, without the orbital moments that spin–orbit coupling brings. The real moments on uranium, and their order, may be quite different, or they may vanish.", "r²SCAN puts the filled 5f levels of uranium too high and the empty ones too low, which can close a gap, and then makes its magnetic order unreliable.", "Without a U, r²SCAN can turn an insulating sulfide or selenide with moments into a metal, as r²SCAN did GaV₄S₈ in our tests, though most such metals had no gap in HSE06 either.", "r²SCAN can give a metal moments that are too large, or that the real one lacks, and can choose the wrong order."], "caution": "Some of these results are doubtful; see the notes after them.", "values": {"sites": {"Co": {"Vzz_1e21_V_per_m2": -2.59, "asymmetry": 0.52, "Vzz_axis": "towards a neighbouring Se", "isotope": "59Co", "quadrupole_coupling_size_MHz": 26.3, "highest_NQR_line_MHz": 5.48}, "U": {"Vzz_1e21_V_per_m2": null}, "Se1": {"Vzz_1e21_V_per_m2": 13.0, "asymmetry": 0.59}, "Se2": {"Vzz_1e21_V_per_m2": 15.2, "asymmetry": 0.05}}}, "structure": {"cell": {"a": 7.344, "b": 9.082, "c": 6.266}, "sites": [["Co", "4a", 0, 0, 0], ["U", "4c", 0.1279, 0.25, 0.4346], ["Se", "4c", 0.4701, 0.25, 0.6378], ["Se", "8d", 0.1719, 0.5522, 0.6672]], "relaxed_in": "r²SCAN", "starting_structure": "a calculated one from the Materials Project"}, "ground_state": {"method": "r²SCAN", "program": "dft", "energy_above_hull_meV_per_atom": 27, "magnetic_order": "ferromagnetic"}, "notes_on_the_results": {"notes": ["In 10²¹ V/m², Vzz comes out as +7.4 (asymmetry 0.97) at U. That isn't given as a value, since the f shell may be partly filled, and this calculation can't be relied on for which of its orbitals are filled.", "By Löwdin's projections, Co's d orbitals hold 7.80 electrons, and dxy + dx²−y² − (dxz + dyz)/2 − dz² is −0.01, with z along the axis of Vzz. These counts move charge from anions to cations, so they compare only between sites with like neighbours, and to about 0.03 electron. A positive imbalance makes Vzz more positive, but uneven p orbitals, which aren't counted, often outweigh it.", "At Se1 and Se2, a coarser mesh of k-points may change the gradient by up to a quarter, or by 0.04 × 10²¹ V/m² where it is small.", "Where the asymmetry is near 1, Vzz's sign and axis say little.", "The remaining notes are on the crystal's structure and ground state.", "Learned potentials relaxed some other structures of this formula and put them higher, and DFT didn't calculate them, so one may still be lower."]}, "run_times": {"this_property": ["r²SCAN single point with electric field gradients, 2 runs (20 atoms, spin-polarised): 2.4 min (240 k-points) and 3.6 min (420 k-points) on 16 vCPUs (AMD EPYC).", "r²SCAN single point (20 atoms, 240 k-points, spin-polarised): 3.4 min on 16 vCPUs (AMD EPYC).", "Together these used 2.5 vCPU-hours."]}}